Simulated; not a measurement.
{"formula": "RbAu(SO4)2", "space_group": "P-1", "property": "band gap", "method": {"name": "HSE06, without phonons or spin–orbit coupling, but for the values that name the coupling", "program": "dft", "known_error": "In our one test on a compound with trivalent Cu, Ag or Au, the mixed-valent AgO, HSE06's gap was a few tenths of an eV narrower than the measured one, though it often overstates other metals' gaps between d levels."}, "notes": ["If this gap lies between the filled and the empty d levels of Au, excitations within that shell can absorb light far below it.", "HSE06's band edges were sought on its k-mesh, at points where the ground state's bands lie at or near their edges, and where its own levels pointed to a narrower gap. So a place that symmetry doesn't fix is usually taken from those bands, and is only rough.", "The change that spin–orbit coupling makes to the gap is from HSE06 made self-consistent with it.", "Coordinates of k are in the reciprocal axes of the conventional cell."], "structure": {"cell": {"a": 4.221, "b": 5.041, "c": 8.89, "alpha": 78.09, "beta": 89.04, "gamma": 74.19}, "sites": [["Rb", "1a", 0, 0, 0], ["Au", "1g", 0, 0.5, 0.5], ["S", "2i", 0.456, 0.614, 0.7363], ["O", "2i", 0.2162, 0.7369, 0.5951], ["O", "2i", 0.2474, 0.6015, 0.313], ["O", "2i", 0.3226, 0.4498, 0.8604], ["O", "2i", 0.4558, 0.1469, 0.2309]], "relaxed_in": "r²SCAN", "starting_structure": "a measured one from the Crystallography Open Database"}, "values": {"band_gap_eV": 3.45, "gap_type": "indirect", "valence_top_at": "zone-boundary point k = (0.5, 0.5, 0)", "conduction_bottom_at": "near k = (0.18, 0.16, 0.38)", "least_direct_gap_eV": 3.61, "least_direct_gap_at": "zone-boundary point k = (0.5, 0.5, 0)", "band_gap_with_spin_orbit_eV": 3.52, "least_direct_gap_with_spin_orbit_eV": 3.68}, "ground_state": {"method": "r²SCAN", "program": "dft", "energy_above_hull_meV_per_atom": 0, "band_gap_eV": 2.22, "band_gap_with_spin_orbit_eV": 2.27, "magnetic_order": "none"}, "notes_on_the_results": {"notes": ["In hindsight, the test on AgO probably shows no error of HSE06's."]}, "run_times": {"this_property": ["HSE06 single point with band energies, 2 runs (12 atoms, bands at 1 k-point): 15 s (24 k-points) and 19 s (64 k-points) on 16 vCPUs (AMD EPYC).", "HSE06+SOC single point with band energies (12 atoms, 24 k-points, bands at 1 k-point): 85 s on 16 vCPUs (AMD EPYC).", "Together these used 32 vCPU-minutes."]}}